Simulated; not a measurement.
{"formula": "MnV(PO4)2", "space_group": "P1", "property": "electric field gradients and quadrupole couplings", "method": {"name": "r²SCAN+U (U = 1.7 eV on Mn and 1 eV on V)", "program": "dft", "known_error": "In our tests on 74 crystals, none a known magnet or with a U, 83 quadrupole couplings lay typically 10% from the measured ones, but small ones can be far off, and in four salts with nearly degenerate d orbitals Fe's Mössbauer splittings were mostly 1.6 to 3 times too large."}, "notes": ["The gradients are for atoms at rest. Vzz is the tensor's principal value of largest size. A coupling is the size of eQVzz/h, for the isotope's tabulated quadrupole moment Q (Stone, IAEA, INDC(NDS)-0833, 2021). A site's number counts its element's sites in the structure's order.", "The gradients are those of the magnetic state, whose order, uneven filling of the orbitals or slight distortion can give a site a gradient or an asymmetry that the structure's symmetry forbids. Where it makes a site's atoms differ, the largest is given. An NQR line leaves out the hyperfine field of that order, which would split it.", "The remaining notes are on the crystal's structure and ground state.", "In our tests on oxides, the gap in r²SCAN with a U missed measured ones by 0.5 eV on average, and was about as often too wide as too narrow.", "r²SCAN+U can choose the wrong magnetic order, or give one to a crystal that really has none.", "With a U, an order of the d orbitals can distort a crystal far more than it really does."], "caution": "Some of these results are doubtful; see the notes after them.", "values": {"sites": {"Mn1": {"Vzz_1e21_V_per_m2": -8.35, "asymmetry": 0.36, "isotope": "55Mn", "quadrupole_coupling_size_MHz": 66.6, "highest_NQR_line_MHz": 19.5}, "Mn2": {"Vzz_1e21_V_per_m2": -3.77, "asymmetry": 0.62, "isotope": "55Mn", "quadrupole_coupling_size_MHz": 30.1, "highest_NQR_line_MHz": 8.47}, "Mn3": {"Vzz_1e21_V_per_m2": -4.64, "asymmetry": 0.58, "isotope": "55Mn", "quadrupole_coupling_size_MHz": 37.0, "highest_NQR_line_MHz": 10.5}, "V1": {"Vzz_1e21_V_per_m2": -6.56, "asymmetry": 0.91, "Vzz_axis": "at 78° to its shortest bond (to O)", "isotope": "51V", "quadrupole_coupling_size_MHz": 8.25, "highest_NQR_line_MHz": 1.61}, "V2": {"Vzz_1e21_V_per_m2": -9.15, "asymmetry": 0.61, "Vzz_axis": "at 60° to its shortest bond (to O)", "isotope": "51V", "quadrupole_coupling_size_MHz": 11.5, "highest_NQR_line_MHz": 2.37}, "V3": {"Vzz_1e21_V_per_m2": -9.58, "asymmetry": 0.51, "Vzz_axis": "at 62° to its shortest bond (to O)", "isotope": "51V", "quadrupole_coupling_size_MHz": 12.0, "highest_NQR_line_MHz": 2.51}, "P1": {"Vzz_1e21_V_per_m2": -2.1, "asymmetry": 0.1}, "P2": {"Vzz_1e21_V_per_m2": -3.1, "asymmetry": 0.43}, "P3": {"Vzz_1e21_V_per_m2": -1.74, "asymmetry": 0.19}, "P4": {"Vzz_1e21_V_per_m2": -1.7, "asymmetry": 0.53}, "P5": {"Vzz_1e21_V_per_m2": -2.96, "asymmetry": 0.74}, "P6": {"Vzz_1e21_V_per_m2": -1.34, "asymmetry": 0.64}, "O1": {"Vzz_1e21_V_per_m2": 9.83, "asymmetry": 0.19, "isotope": "17O", "quadrupole_coupling_size_MHz": 6.09, "highest_NQR_line_MHz": 1.81}, "O2": {"Vzz_1e21_V_per_m2": 9.52, "asymmetry": 0.48, "isotope": "17O", "quadrupole_coupling_size_MHz": 5.89, "highest_NQR_line_MHz": 1.7}, "O3": {"Vzz_1e21_V_per_m2": 9.89, "asymmetry": 0.81, "isotope": "17O", "quadrupole_coupling_size_MHz": 6.12, "highest_NQR_line_MHz": 1.67}, "O4": {"Vzz_1e21_V_per_m2": 9.92, "asymmetry": 0.19, "isotope": "17O", "quadrupole_coupling_size_MHz": 6.14, "highest_NQR_line_MHz": 1.83}, "O5": {"Vzz_1e21_V_per_m2": 9.09, "asymmetry": 0.2, "isotope": "17O", "quadrupole_coupling_size_MHz": 5.62, "highest_NQR_line_MHz": 1.67}, "O6": {"Vzz_1e21_V_per_m2": 9.14, "asymmetry": 0.49, "isotope": "17O", "quadrupole_coupling_size_MHz": 5.66, "highest_NQR_line_MHz": 1.63}, "O7": {"Vzz_1e21_V_per_m2": 9.63, "asymmetry": 0.78, "isotope": "17O", "quadrupole_coupling_size_MHz": 5.96, "highest_NQR_line_MHz": 1.63}, "O8": {"Vzz_1e21_V_per_m2": 10.1, "asymmetry": 0.16, "isotope": "17O", "quadrupole_coupling_size_MHz": 6.24, "highest_NQR_line_MHz": 1.86}, "O9": {"Vzz_1e21_V_per_m2": 9.57, "asymmetry": 0.07, "isotope": "17O", "quadrupole_coupling_size_MHz": 5.92, "highest_NQR_line_MHz": 1.77}, "O10": {"Vzz_1e21_V_per_m2": 9.22, "asymmetry": 0.61, "isotope": "17O", "quadrupole_coupling_size_MHz": 5.71, "highest_NQR_line_MHz": 1.61}, "O11": {"Vzz_1e21_V_per_m2": 9.58, "asymmetry": 0.59, "isotope": "17O", "quadrupole_coupling_size_MHz": 5.93, "highest_NQR_line_MHz": 1.68}, "O12": {"Vzz_1e21_V_per_m2": 10.3, "asymmetry": 0.26, "isotope": "17O", "quadrupole_coupling_size_MHz": 6.36, "highest_NQR_line_MHz": 1.88}, "O13": {"Vzz_1e21_V_per_m2": 9.63, "asymmetry": 0.14, "isotope": "17O", "quadrupole_coupling_size_MHz": 5.96, "highest_NQR_line_MHz": 1.78}, "O14": {"Vzz_1e21_V_per_m2": 9.43, "asymmetry": 0.55, "isotope": "17O", "quadrupole_coupling_size_MHz": 5.84, "highest_NQR_line_MHz": 1.66}, "O15": {"Vzz_1e21_V_per_m2": 9.35, "asymmetry": 0.69, "isotope": "17O", "quadrupole_coupling_size_MHz": 5.79, "highest_NQR_line_MHz": 1.61}, "O16": {"Vzz_1e21_V_per_m2": 9.62, "asymmetry": 0.2, "isotope": "17O", "quadrupole_coupling_size_MHz": 5.96, "highest_NQR_line_MHz": 1.77}, "O17": {"Vzz_1e21_V_per_m2": 10.3, "asymmetry": 0.25, "isotope": "17O", "quadrupole_coupling_size_MHz": 6.35, "highest_NQR_line_MHz": 1.88}, "O18": {"Vzz_1e21_V_per_m2": 9.16, "asymmetry": 0.66, "isotope": "17O", "quadrupole_coupling_size_MHz": 5.67, "highest_NQR_line_MHz": 1.59}, "O19": {"Vzz_1e21_V_per_m2": 9.39, "asymmetry": 0.61, "isotope": "17O", "quadrupole_coupling_size_MHz": 5.81, "highest_NQR_line_MHz": 1.64}, "O20": {"Vzz_1e21_V_per_m2": 11.0, "asymmetry": 0.25, "isotope": "17O", "quadrupole_coupling_size_MHz": 6.79, "highest_NQR_line_MHz": 2.01}, "O21": {"Vzz_1e21_V_per_m2": 10.2, "asymmetry": 0.2, "isotope": "17O", "quadrupole_coupling_size_MHz": 6.3, "highest_NQR_line_MHz": 1.88}, "O22": {"Vzz_1e21_V_per_m2": 9.24, "asymmetry": 0.4, "isotope": "17O", "quadrupole_coupling_size_MHz": 5.72, "highest_NQR_line_MHz": 1.67}, "O23": {"Vzz_1e21_V_per_m2": 9.39, "asymmetry": 0.67, "isotope": "17O", "quadrupole_coupling_size_MHz": 5.82, "highest_NQR_line_MHz": 1.63}, "O24": {"Vzz_1e21_V_per_m2": 11.3, "asymmetry": 0.25, "isotope": "17O", "quadrupole_coupling_size_MHz": 6.98, "highest_NQR_line_MHz": 2.07}}}, "structure": {"cell": {"a": 8.428, "b": 8.505, "c": 8.506, "alpha": 119.11, "beta": 119.5, "gamma": 90.43}, "sites": [["Mn", "1a", 0, 0, 0], ["Mn", "1a", 0.1381, 0.8585, 0.709], ["Mn", "1a", 0.6389, 0.3547, 0.7112], ["V", "1a", 0.2806, 0.7132, 0.4281], ["V", "1a", 0.493, 0.498, 0.0001], ["V", "1a", 0.7826, 0.2096, 0.4199], ["P", "1a", 0.0924, 0.3145, 0.9199], ["P", "1a", 0.1843, 0.3988, 0.5073], ["P", "1a", 0.3864, 0.8953, 0.209], ["P", "1a", 0.6006, 0.1046, 0.9203], ["P", "1a", 0.6793, 0.6002, 0.4946], ["P", "1a", 0.8859, 0.8143, 0.2068], ["O", "1a", 0.0185, 0.3508, 0.5254], ["O", "1a", 0.0515, 0.8054, 0.3903], ["O", "1a", 0.0855, 0.1218, 0.8971], ["O", "1a", 0.1239, 0.4747, 0.1281], ["O", "1a", 0.1614, 0.2448, 0.3032], ["O", "1a", 0.1896, 0.5917, 0.5348], ["O", "1a", 0.2214, 0.9062, 0.0259], ["O", "1a", 0.2526, 0.3512, 0.8913], ["O", "1a", 0.3326, 0.8682, 0.3409], ["O", "1a", 0.3798, 0.4274, 0.7011], ["O", "1a", 0.4069, 0.9432, 0.7503], ["O", "1a", 0.4499, 0.7336, 0.0938], ["O", "1a", 0.5211, 0.6605, 0.5206], ["O", "1a", 0.5518, 0.0889, 0.3758], ["O", "1a", 0.5783, 0.2707, 0.8893], ["O", "1a", 0.6255, 0.5278, 0.2626], ["O", "1a", 0.6459, 0.1709, 0.1458], ["O", "1a", 0.6981, 0.4347, 0.5264], ["O", "1a", 0.7236, 0.6194, 0.0391], ["O", "1a", 0.7608, 0.0488, 0.8953], ["O", "1a", 0.8204, 0.9732, 0.3227], ["O", "1a", 0.8717, 0.7573, 0.6534], ["O", "1a", 0.8951, 0.2849, 0.7273], ["O", "1a", 0.9398, 0.8454, 0.076]], "relaxed_in": "r²SCAN+U (U = 1.7 eV on Mn and 1 eV on V)", "starting_structure": "a calculated one from the Materials Project"}, "ground_state": {"method": "r²SCAN+U", "program": "dft", "energy_above_hull_meV_per_atom": 17, "magnetic_order": "antiferromagnetic", "kind_of_order_is_decided_in_this_method": false}, "notes_on_the_results": {"notes": ["By Löwdin's projections, V1's d orbitals hold 3.16 electrons, and dxy + dx²−y² − (dxz + dyz)/2 − dz² is −0.54, with z along the axis of Vzz; V2's d orbitals hold 3.07 electrons, and dxy + dx²−y² − (dxz + dyz)/2 − dz² is −0.54, with z along the axis of Vzz; V3's d orbitals hold 3.07 electrons, and dxy + dx²−y² − (dxz + dyz)/2 − dz² is −0.56, with z along the axis of Vzz. These counts move charge from anions to cations, so they compare only between sites with like neighbours, and to about 0.03 electron. A positive imbalance makes Vzz more positive, but uneven p orbitals, which aren't counted, often outweigh it.", "Where the asymmetry is near 1, Vzz's sign and axis say little.", "The remaining notes are on the crystal's structure and ground state.", "The crystal's relaxation began in space group R3 with 36 atoms in the primitive cell, and didn't keep that symmetry.", "The magnetic order is undecided, since the lowest states are too close to rank with confidence.", "The electrons with a U may settle in several states, and this is the lowest that a search found in this cell."]}, "run_times": {"this_property": ["r²SCAN+U single point with electric field gradients (72 atoms, 72 k-points, spin-polarised): 26 min on 16 vCPUs (AMD EPYC).", "r²SCAN+U single point (72 atoms, 72 k-points, spin-polarised): 14 min on 32 vCPUs (AMD EPYC).", "Together these used 14 vCPU-hours."]}}